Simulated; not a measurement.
{"material": "amorphous Ni₆₁Pt₂₂B₁₇", "nominal_atomic_percent": {"B": 17.0, "Ni": 61.0, "Pt": 22.0}, "how_its_cells_were_made": "The learned potential PET-MAD-S 1.6 cooled 6 melts of about 100 atoms (starting temperature 3500 to 3900 K) at 97 to 110 K/ps, with its pressure corrected to DFT's, to 45% of their starting temperature, and then to 300 K in a few ps. VASP, in r²SCAN at one k-point, without spin, then relaxed each glass's atoms and volume at 0 K. So fast a quench leaves more disorder than a real glass has, and the composition may really crystallise or unmix.", "cell": "Number 3 of 6. One cell's values scatter about the glass's.", "atoms_in_the_cell": {"B": 18, "Ni": 62, "Pt": 22}, "structure": {"method": "A learned potential's quench, relaxed in r²SCAN by VASP.", "cubic_cell_side_angstrom": 10.364, "positions_angstrom": {"B": [[4.38, 4.58, 2.97], [1.14, 4.47, 9.0], [6.48, 6.34, 7.67], [1.8, 3.52, 5.91], [4.81, 1.01, 9.76], [8.99, 0.63, 1.2], [4.87, 4.29, 9.1], [0.13, 0.66, 4.86], [9.26, 2.09, 7.87], [1.37, 0.71, 9.61], [7.19, 5.13, 1.17], [7.79, 9.69, 8.91], [6.12, 9.97, 5.86], [1.18, 8.37, 5.0], [6.22, 2.39, 4.06], [8.65, 7.71, 1.97], [10.27, 6.57, 6.89], [4.7, 9.4, 2.67]], "Ni": [[0.66, 2.36, 8.8], [5.3, 8.45, 4.48], [8.37, 0.39, 7.17], [6.87, 4.99, 9.37], [5.5, 2.84, 0.07], [8.41, 5.95, 7.65], [3.09, 7.06, 0.23], [8.59, 8.9, 0.32], [3.31, 10.15, 3.87], [3.57, 4.67, 6.25], [6.89, 5.81, 5.52], [0.6, 5.44, 3.14], [7.34, 2.36, 8.6], [0.06, 2.23, 0.71], [0.42, 4.57, 7.07], [7.75, 10.09, 4.74], [8.67, 6.18, 0.01], [8.57, 5.72, 2.5], [5.32, 4.07, 4.78], [3.16, 10.22, 9.98], [9.03, 9.55, 2.71], [3.59, 3.3, 1.49], [0.48, 1.97, 6.45], [8.9, 1.79, 4.93], [4.24, 0.0, 6.1], [0.42, 0.02, 7.9], [7.67, 3.83, 4.22], [2.58, 4.23, 4.18], [2.95, 9.14, 1.65], [6.89, 7.16, 1.2], [1.54, 6.19, 5.45], [7.0, 7.66, 9.1], [6.59, 9.35, 2.2], [1.14, 8.12, 6.95], [1.01, 9.77, 3.53], [2.6, 0.91, 7.87], [5.63, 0.39, 3.96], [9.32, 4.0, 9.0], [1.7, 1.8, 4.32], [4.05, 6.13, 4.22], [2.83, 2.15, 10.0], [4.61, 7.46, 2.32], [0.15, 6.26, 8.91], [9.21, 0.8, 9.49], [4.84, 6.33, 8.94], [9.81, 9.32, 5.62], [2.44, 3.46, 7.85], [3.09, 8.28, 5.51], [3.0, 4.62, 9.94], [9.42, 3.53, 2.63], [3.33, 2.24, 5.96], [0.19, 3.64, 4.72], [6.19, 5.7, 3.16], [6.04, 3.42, 2.36], [2.74, 5.44, 2.03], [4.63, 0.72, 1.43], [1.39, 3.27, 2.42], [5.96, 4.4, 7.25], [10.12, 7.65, 3.79], [10.22, 1.35, 2.91], [2.31, 1.15, 1.96], [1.75, 10.27, 5.85]], "Pt": [[4.79, 6.78, 6.49], [2.19, 7.51, 3.28], [4.68, 2.39, 8.11], [8.41, 3.59, 6.64], [1.36, 8.43, 9.47], [7.63, 7.66, 3.87], [6.91, 0.59, 0.19], [6.36, 1.79, 6.06], [9.29, 8.38, 8.15], [9.33, 5.77, 5.18], [0.51, 4.72, 0.61], [3.56, 8.71, 7.96], [7.16, 8.26, 6.5], [5.06, 5.33, 0.87], [4.06, 2.22, 3.57], [2.47, 6.17, 7.97], [5.86, 10.16, 8.18], [0.25, 7.33, 1.28], [7.98, 3.3, 0.64], [7.66, 1.43, 2.72], [5.08, 8.64, 0.09], [0.54, 10.1, 0.94]]}}, "density": {"method": "The volume that VASP's r²SCAN gave after the learned potential's quench.", "known_error": "Against 31 measured amorphous metals it was 3% high on average, and its root-mean-square error in a change was 9%.", "g_per_cm3": 12.1}, "resistivity": {"method": "Calculated by the Kubo–Greenwood formula, in r²SCAN without spin, by our plane-wave PAW DFT code, at 500 eV on a shifted 3×3×3 mesh. The formula's delta function is broadened to a half-width of 0.1 eV at 1/e of its height. The conductivity is averaged over the axes. The structure is VASP's relaxed one, with no thermal motion, so the temperature enters only by the Fermi function. Spin–orbit coupling, localisation beyond the cell, and a real sample's impurities, voids and surfaces are left out.", "known_error": "It narrowly missed our bar on 93 measured amorphous metals with under 40% of Mn, Fe and Co. It was about 10% low on average, and the root-mean-square error of the logarithm was 26% (32% among films), against 53% for one constant. By a split made afterwards, the 71 that are based on transition metals give 21% against 28%, with 83% of clearly different pairs in the right order, where our bar is 85%. All ten that measure over 300 µΩ cm came out at 0.4 to 0.7 of that. Only one of the 93 held nitrogen, and none was a boride or phosphide of an early transition metal.", "cautions": ["Some of these results are doubtful; see the notes after them."], "at_300_k_microohm_cm": 85.2, "at_other_broadenings_microohm_cm": {"0.05 eV": 85.8, "0.2 eV": 90.9, "0.4 eV": 104.0}, "notes_on_the_results": {"cautions": ["Among the 16 checked alloys that were calculated at under 100 µΩ cm, one constant did nearly as well as this method (27% against 24%), and so good a conductor can need a larger cell."]}}, "density_of_states": {"method": "Our sums over the same levels, in r²SCAN without spin, by our plane-wave PAW DFT code, each broadened by exp(−x²/s²) with s = 0.15 eV, and counting both spins.", "known_error": "It wasn't checked against measurements. A measured Sommerfeld coefficient is larger than the bare one, by the electrons' coupling to vibrations and spins.", "at_the_fermi_level_per_ev_and_atom": 1.1}, "run_times": ["r²SCAN ground state and Kubo–Greenwood sums in our DFT code (102 atoms): 193 s on 16 vCPUs (AMD EPYC)."]}